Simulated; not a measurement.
{"formula": "K3CeU2Te6", "space_group": "C2/m", "property": "effective masses", "method": {"name": "r²SCAN+rVV10 without spin–orbit coupling or phonons, as the bare bands' conductivity masses, averaged over each edge's carriers at 300 K", "program": "The DFT code and BoltzTraP2 26.3.1"}, "notes": ["A carrier's mass is the harmonic mean over directions.", "The distance to the next band is the least at one k-point, among the states within 0.1 eV of the edge.", "The masses are averaged over magnetic domains.", "The moments are held in their order, which a real crystal may have lost at 300 K. Another order, even of nearly the same energy, can halve or double a heavy mass.", "Values are capped at 50 mₑ. A heavier mass is only rough, and the interpolation's noise can make it far too light.", "In reality an actinide's 5f bands are much changed by spin–orbit coupling and by correlation, which are left out, so the figures for any edge that is made of them are only a rough guide.", "The remaining notes are on the crystal's structure and ground state.", "r²SCAN leaves the 4f electron of trivalent Ce at the Fermi level, which can make an insulator a metal. A partly filled 4f shell has several states in r²SCAN, and a calculation can end in one that is up to 0.1 eV per atom above the lowest.", "A partly filled 5f shell has several states in r²SCAN, and a calculation can end in one that is up to 0.1 eV per atom above the lowest, with another gap and another ranking of the magnetic orders.", "The ground state's moments on uranium are the spins alone, without the orbital moments that spin–orbit coupling brings. The real moments on uranium, and their order, may be quite different, or they may vanish.", "Beside the open 4f shell of trivalent Ce, Eu or Yb, the gap in r²SCAN+rVV10 usually opens at the 4f levels, and was 4 to 8 times too narrow in our tests on five oxides.", "With spin–orbit coupling a gap in r²SCAN+rVV10 is usually too narrow, so it needn't be nearer the real one than the gap without.", "r²SCAN+rVV10 can choose the wrong magnetic order, or give one to a crystal that really has none."], "caution": "Some of these results are doubtful; see the notes after them.", "values": {"electron_mass_mₑ": 8.6, "electron_masses_by_direction_mₑ": {"along b": 7.8, "at 3° from the normal to the bc plane": 8.0, "at 3° from c": 10}, "electron_density_of_states_mass_mₑ": 5.4, "effective_density_of_conduction_states_at_300_K_per_cm3": 3.1e+20, "distance_to_the_next_conduction_band_of_its_spin_eV": 0.0, "hole_mass_mₑ": 4.0, "hole_masses_by_direction_mₑ": {"along a": 2.0, "along b": 4.4, "normal to the ab plane": "over 50"}, "hole_density_of_states_mass_mₑ": 4.6, "effective_density_of_valence_states_at_300_K_per_cm3": 2.4e+20, "distance_to_the_next_valence_band_of_its_spin_eV": 0.0}, "structure": {"cell": {"a": 7.985, "b": 13.831, "c": 8.519, "beta": 108.21}, "sites": [["K", "2a", 0, 0, 0], ["K", "4g", 0, 0.3343, 0], ["Ce", "2d", 0, 0.5, 0.5], ["U", "4h", 0, 0.167, 0.5], ["Te", "4i", 0.2369, 0, 0.7177], ["Te", "8j", 0.2406, 0.3323, 0.7183]], "relaxed_in": "r²SCAN+rVV10", "starting_structure": "a calculated one from the Alexandria database"}, "ground_state": {"method": "r²SCAN+rVV10", "program": "dft", "energy_above_hull_meV_per_atom": 0, "magnetic_order": "antiferromagnetic"}, "notes_on_the_results": {"notes": ["Holes: 1.97 mₑ along a, 4.43 along b and 53 normal to the ab plane, with a harmonic mean of 3.99. Their density-of-states mass, with all bands and valleys, is 4.56 mₑ. At the edge's own wavevector, the next band of its spin lies 0.11 eV lower. Among the states within 0.1 eV of the edge, that vertical distance falls to zero.", "The gap of these bands, 0.55 eV, is well under HSE06's, 1.33, so their edges may be other states than the real ones, or have other shapes.", "The conduction band may be cerium's 4f, which r²SCAN misplaces.", "The magnetic cell is twice as large as the crystal's primitive cell. That folds the bands, so the next band can be the same one, brought from another wavevector.", "The interpolation failed our checks on a uniform k-mesh of 72 points, so these masses are from one of 192, with any finer points near the band edges.", "The remaining notes are on the crystal's structure and ground state.", "The ground state's band edges weren't searched for again with spin–orbit coupling, so its gap with that may be too wide."], "on_the_method": {"known_error": "We have no test on magnets or on bands as narrow as its electrons' and holes', whose masses depend strongly on the functional, and whose real carriers often hop as small polarons."}}, "run_times": {"this_property": ["r²SCAN+rVV10 single point with band energies, 14 runs (24 atoms, 64 k-points, spin-polarised): from 3.2 min (bands at 38 k-points) to 11 min (bands at 320 k-points) on 16 vCPUs, summing to 1.7 h.", "BoltzTraP2, band interpolation and Boltzmann transport (24 atoms, 26 bands, 564 irreducible k-points): 6 s on 4 vCPUs (AMD EPYC).", "BoltzTraP2, band interpolation and Boltzmann transport (24 atoms, 26 bands, 2,322 irreducible k-points): 2.2 min on 32 vCPUs (AMD EPYC).", "Together these used 29 vCPU-hours."]}}